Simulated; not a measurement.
{"formula": "Sr2Pd2Ga", "space_group": "Fdd2", "property": "optical response and colour of a metal", "method": {"name": "r²SCAN", "program": "dft", "known_error": "In our tests on 21 metals, its reflectance near 633 nm missed the measured one by 4 percentage points in the median, but by 19 to 28 in copper, TiN and AuAl₂, and in an earlier test by 38 in VN."}, "notes": ["The spectrum is that of independent particles, without local fields or spin–orbit coupling. The free electrons' damping isn't calculated, but taken as 0.1 eV. The transitions between bands are smeared by 0.1 eV, and their lifetimes, which would smooth peaks and dips, are left out.", "A reflectance is a flat surface's at normal incidence, and the colour is that of its mirror reflection in daylight. They and ε are means over polarisations. The film is free-standing and has that mean ε, and the sunlight is AM1.5G. The sphere is far smaller than the wavelength, and a value for a range is a mean over photon energy.", "The lowest plasmon is taken as the first energy at which ε₁ rises through zero with an ε₂ under 2, or under 5 if that zero is sharp. The strongest peak of energy loss can lie far higher."], "caution": "The crystal's structure or ground state is in some doubt; see the notes after the results.", "structure": {"cell": {"a": 10.292, "b": 15.863, "c": 5.948}, "sites": [["Sr", "16b", 0.0821, 0.201, 0], ["Pd", "16b", 0.0887, 0.1282, 0.4948], ["Ga", "8a", 0, 0, 0.276]], "relaxed_in": "r²SCAN", "starting_structure": "a calculated one, made by putting other elements into a structure from the Materials Project or the Crystallography Open Database and relaxing it with the learned potential PET-OMat"}, "values": {"unscreened_plasma_energy_of_free_electrons_eV": 2.39, "least_unscreened_plasma_energy_over_polarisations_eV": 1.92, "polarisation_of_plasmon_and_onset": "along b", "lowest_plasmon_eV": 7.31, "interband_onset_eV": null, "reflectance_percent": {"450 nm": 42, "550 nm": 56, "633 nm": 59, "650 nm": 60}, "permittivity_at_633_nm": {"ε1": -6.5, "ε2": 11}, "interband_ε2": {"0.5 eV": 71, "0.75 eV": 51, "1 eV": 38, "1.25 eV": 29, "1.5 eV": 19, "2 eV": 11, "3 eV": 6.8, "5 eV": 4.5}, "plasmonic_quality_−ε1/ε2_at_633_nm": 0.57, "colour_CIELAB": {"L*": 79, "a*": -2, "b*": 13, "C*": 13}, "sunlight_absorbed_by_an_opaque_piece_percent": 41, "daylight_through_a_10_nm_film_percent": 41, "width_of_hyperbolic_range_eV": 0.0, "absorption_of_a_small_sphere_in_water_um2_per_um3": {"400 to 700 nm": 30, "700 to 1350 nm": 5.6}, "mean_interband_ε2_from_800_to_2500_nm": 39}, "ground_state": {"method": "r²SCAN", "program": "dft", "energy_above_hull_meV_per_atom": 0, "magnetic_order": "none"}, "notes_on_the_results": {"notes": ["The free electrons' plasma energy is 2.39 eV (2.3 along a, 2.8 along b and 1.9 along c). The plasmon is given for light polarised along b, where the crystal conducts best. With the transitions between bands, the lowest plasmon lies at 7.31 eV, where that polarisation's ε₁ rises through zero and ε₂, with the free electrons' part, is 1.7. By axis, the lowest plasmons are: 6.55 eV (a zero at 0.27 eV is too damped) along a, 7.31 eV along b and 6.61 eV (a zero at 0.32 eV is too damped) along c.", "For light polarised along b, the ε₂ of the transitions between bands is already over 1 at 0.3 eV, the lowest energy that is looked at, so no onset is given. A clear window, in which it stays under 1 just above the plasmon, is looked for only where the plasmon lies under 5 eV.", "At 633 nm, by axis, ε is −3.7 + 11i along a, −11 + 11i along b and −4.4 + 12i along c. Depending on the polarisation, it reflects 52% along a, 70% along b and 54% along c, a contrast of 18 points.", "The absorption of a small sphere of it in water has no strong, clear peak between 0.5 and 5 eV, but rises to 84 μm² per μm³ by 5 eV. The sphere's plasmon needs ε₁ near −3.5 and a small ε₂.", "From 2.65 eV to 4.36 eV, ε₁ is negative for one polarisation and positive for another, and that is the widest of several such stretches. But to count as hyperbolic it has to be larger in size than ε₂ in both, and no such range is 0.05 eV wide. Within that stretch it comes nearest at 3.80 eV, where ε is −0.84 + 5.1i along a, −1.1 + 4.2i along b and 1.6 + 6.3i along c.", "The remaining notes are on the crystal's structure and ground state.", "Learned potentials relaxed some other structures of this formula and put them higher, and DFT didn't calculate them, so one may still be lower."]}, "run_times": {"this_property": ["r²SCAN single point with independent-particle optics (10 atoms, 240 k-points, 120-point k-mesh for the optics, 178 bands, k·p interpolation between the k-points): 3.2 min on 4 vCPUs (AMD EPYC)."]}}